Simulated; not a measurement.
{"formula": "GdCo3", "space_group": "R-3m", "property": "band gap", "method": {"name": "HSE06, without phonons or spin–orbit coupling", "program": "dft", "known_error": "In our tests HSE06 closed several narrow gaps, of up to 0.3 eV, and an optical one of 0.75 eV. A zero can also be false where the real crystal has a lower symmetry."}, "notes": ["The remaining notes are on the crystal's structure and ground state.", "r²SCAN can give a metal moments that are too large, or that the real one lacks, and can choose the wrong order."], "caution": "The crystal's structure or ground state is in some doubt; see the notes after the results.", "structure": {"cell": {"a": 5.06, "c": 24.136}, "sites": [["Gd", "3a", 0, 0, 0], ["Gd", "6c", 0, 0, 0.1419], ["Co", "3b", 0, 0, 0.5], ["Co", "6c", 0, 0, 0.3271], ["Co", "18h", 0.1745, 0.8255, 0.2534]], "relaxed_in": "r²SCAN", "starting_structure": "a calculated one from the Open Quantum Materials Database"}, "values": {"band_gap_eV": 0.0}, "ground_state": {"method": "r²SCAN", "program": "dft", "energy_above_hull_meV_per_atom": 0, "band_gap_eV": 0.0, "magnetic_order": "ferrimagnetic"}, "notes_on_the_results": {"notes": ["Neither spin has a gap at the Fermi level in HSE06.", "The remaining notes are on the crystal's structure and ground state.", "Learned potentials relaxed some other structures of this formula and put them higher, and DFT didn't calculate them, so one may still be lower."]}, "run_times": {"this_property": ["HSE06 single point with band energies (12 atoms, 108 k-points, bands at 7 k-points, spin-polarised): 18 min on 16 vCPUs (AMD EPYC).", "PBEsol+U single point, 2 runs (12 atoms, 16 k-points, spin-polarised): 7 s each on 4 vCPUs (AMD EPYC).", "PBEsol+U search for the lowest filling of the orbitals (12 atoms, 16 k-points, spin-polarised, light settings): 16 s on 4 vCPUs (AMD EPYC).", "HSE06 single point with band energies, with its SCF unconverged, 2 runs (12 atoms, 108 k-points, bands at 7 k-points, spin-polarised): 2.0 to 3.0 min each on 16 vCPUs (AMD EPYC).", "Together these used 6.2 vCPU-hours."]}}